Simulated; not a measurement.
{"formula": "ZnIn2S4", "space_group": "R3m", "property": "relaxed structure and formation energy", "method": {"name": "r²SCAN+rVV10", "program": "dft", "known_error": "On layered crystals in our tests, it missed measured formation enthalpies by 0.08 eV per atom and volumes by 1.9% on average. Its competing phases and elements may have used any of our builds. Put on one zero, their energies agreed within 0.13 meV per atom in nine of ten, but about one magnetic run in fifty ended in another state."}, "notes": ["The hull is built from a list of measured and predicted phases of these elements, in the same method. Most of those were relaxed by a learned potential and then loosely by DFT, which in a few left the potential's cell as it was.", "A label such as Zn1 counts that element's sites, in the structure's order.", "The formation energy is relative to hcp Zn, fcc In and orthorhombic S₈.", "A real form can lie above another if it is made at high pressure or temperature. DFT can also misrank two forms, as r²SCAN puts rutile above anatase, and hcp Co above bcc."], "caution": "Some of these results are doubtful; see the notes after them.", "structure": {"cell": {"a": 3.875, "c": 73.333}, "sites": [["Zn", "3a", 0, 0, 0], ["Zn", "3a", 0, 0, 0.1668], ["In", "3a", 0, 0, 0.2814], ["In", "3a", 0, 0, 0.448], ["In", "3a", 0, 0, 0.5606], ["In", "3a", 0, 0, 0.7272], ["S", "3a", 0, 0, 0.0461], ["S", "3a", 0, 0, 0.1317], ["S", "3a", 0, 0, 0.2129], ["S", "3a", 0, 0, 0.5071], ["S", "3a", 0, 0, 0.5939], ["S", "3a", 0, 0, 0.6737], ["S", "3a", 0, 0, 0.7605], ["S", "3a", 0, 0, 0.9652]], "relaxed_in": "r²SCAN+rVV10", "before_relaxation": {"source": "a measured one from the Crystallography Open Database", "space_group": "R3m", "cell": {"a": 3.87, "c": 74.15}, "sites": [["Zn", "3a", 0, 0, 0], ["Zn", "3a", 0, 0, 0.1679], ["In", "3a", 0, 0, 0.2829], ["In", "3a", 0, 0, 0.4502], ["In", "3a", 0, 0, 0.5645], ["In", "3a", 0, 0, 0.7301], ["S", "3a", 0, 0, 0.0513], ["S", "3a", 0, 0, 0.1343], ["S", "3a", 0, 0, 0.2193], ["S", "3a", 0, 0, 0.512], ["S", "3a", 0, 0, 0.5969], ["S", "3a", 0, 0, 0.6773], ["S", "3a", 0, 0, 0.7636], ["S", "3a", 0, 0, 0.9676]]}}, "values": {"formation_energy_eV_per_atom": -0.76, "energy_above_hull_meV_per_atom": 78, "cohesive_energy_eV_per_atom": 3.51, "band_gap_eV": 0.55, "gap_is_direct": true, "least_direct_gap_eV": 0.55, "density_g_per_cm3": 4.42, "volume_Å3_per_atom": 22.7, "magnetic_order": "none", "dimensions_of_bonding": 2, "is_polar": true, "nearest_neighbours_Å": {"Zn–S": 2.29, "In–S": 2.44}, "neighbours": {"Zn1": "4 S (3 at 2.30 and 1 at 2.55 Å) [ZnS₄ tetrahedron, uneven bonds, angles 103 to 115°]", "Zn2": "4 S (3 at 2.29 and 1 at 2.57 Å) [ZnS₄ tetrahedron, uneven bonds, angles 103 to 115°]", "In1 and In2": "6 S at 2.56 to 2.71 Å [InS₆ octahedron, angles 85 to 98°]", "In3 and In4": "4 S at 2.44 to 2.47 Å [InS₄ tetrahedron, angles 103 to 115°]", "S1 and S3": "3 In at 2.47 Å", "S2 and S8": "3 In at 2.56 Å and 1 Zn at 2.55 to 2.57 Å", "S4 and S6": "3 Zn at 2.29 to 2.30 Å", "S5 and S7": "4 In at 2.44 to 2.71 Å"}, "shortest_distances_of_other_pairs_Å": {"Zn–Zn": 3.87, "In–In": 3.87}, "lowest_mixture_of_other_formulas": [{"formula": "In2S3", "space_group": "I4_1/amd", "share_of_atoms": 0.714, "formation_energy_eV_per_atom": -0.772, "structure_is_from": "the Materials Project"}, {"formula": "ZnS", "space_group": "F-43m", "share_of_atoms": 0.286, "formation_energy_eV_per_atom": -0.973, "structure_is_from": "the Materials Project"}], "energy_above_that_mixture_meV_per_atom": 70}, "measured": ["Measured at an unlisted temperature: a = 3.870 Å and c = 74.150 Å (Doklady Akademii Nauk SSSR 306, 617, 1989; COD 1539764). The relaxed volume is 0.8% smaller. In the measured cell, the relaxed fractional coordinates put every atom within 0.25 Å of its measured place.", "Measured on ZnIn2S4 (phase not stated): band gap 2.2 eV.", "Measured on ZnIn2S4 (hexagonal, P63mc): band gap 2.4 eV (powder, UV-vis diffuse reflectance).", "Measured on ZnIn2S4 (hexagonal, P63mc): band gap 2.5 eV (powder, 300 K, UV-Vis diffuse reflectance).", "Measured on ZnIn2S4 ((III)a layered polytype, R3m): density 4.38 g/cm³.", "Measured on ZnIn2S4 ((III)a layered polytype, R3m): density 4.42 g/cm³.", "Measured on ZnIn2S4 (phase not stated): optical gap 2.58 eV (powder, direct Tauc plot, solvothermal in ethylene glycol at 120 C, diffuse reflectance).", "Measured: volume 22.90 Å³/atom (diffraction)."], "notes_on_the_results": {"notes": ["DFT reaches this structure both by itself and after a learned potential has taken the relaxation's first steps. No distortion of lower symmetry was looked for, except any that an order of spins or orbitals brings, so the crystal may be unstable against one.", "With a gap as narrow as this crystal's, r²SCAN+rVV10 can put the wrong valley lowest, as it does in Ge.", "The crystal's relaxation moved far from the starting structure.", "Through its 4 S, each Zn shares corners with 6 Zn (Zn–S–Zn 115°) and 3 In. Through their 6 S, In1 and In2 each share edges with 6 In, and corners with 3 Zn and 3 In (In–S–In 124°). Through their 4 S, In3 and In4 each share corners with 9 In (In–S–In 103 to 124°).", "The strongest bonds, judged by their lengths, form layers, and the shortest contact between those is Zn–S at 3.38 Å.", "The crystal lies 78 meV per atom above another structure of this formula, one from the Materials Project in space group Fd-3m. That structure has a formation energy of −0.838 eV per atom and 21.3 Å³ per atom, and is listed with 14 atoms in its primitive cell. On its own mesh of k-points, that structure's gap is 1.9 eV in r²SCAN+rVV10. The Materials Project or the COD lists a sample in that space group.", "The relaxed crystal is itself among the listed phases, one from the Materials Project, and the Materials Project or the COD lists a sample in its space group.", "No moments survive from a start with parallel spins.", "The band gap is direct, at Γ.", "At its size, the gap in r²SCAN+rVV10 is typically 20 to 40% too narrow, by our tests, and can be under half the real one."]}, "run_times": {"relaxation_and_ground_state": ["r²SCAN+rVV10 single point, 4 runs (14 atoms): from 12 s (49 k-points, spin-polarised) to 27 s (200 k-points) on 4 vCPUs, summing to 66 s.", "r²SCAN+rVV10 relaxation (14 atoms, 64 k-points, 8 steps): 31 s on 4 vCPUs (Intel Xeon 6975P-C).", "r²SCAN+rVV10 relaxation, 2 runs (14 atoms): 7 s (49 k-points, 6 steps) and 7 s (169 k-points, 2 steps) on 16 vCPUs (AMD EPYC).", "r²SCAN+rVV10 single point with band energies, 2 runs (14 atoms, 64 k-points): 17 s (bands at 3 k-points) and 35 s (bands at 48 k-points) on 4 vCPUs.", "Together these used 14 vCPU-minutes."]}}